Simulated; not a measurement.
{"material": "amorphous SiO₂/largely crystalline HfO₂ with an oxide layer of 50% In and 50% Sc", "family": "dipole layers between amorphous silica and largely crystalline hafnia", "design": {"dopant": "In", "codopant": "Sc", "share": 50}, "added_cations_1e14_per_cm2": {"In": 3.63, "Sc": 3.63}, "method": "Learned potentials made this structure. NEP89 quenched the two films, and PET-MAD relaxed them, and then, with every mass set to 25 u, melted the middle of the stack at 5000 K, held it at 3200 K for 4.5 ps, cooled it to 1400 K in 9 ps and then to 100 K, and relaxed it. r²SCAN at 500 eV (PAW, Γ point, dipole correction) then relaxed it for up to 12 steps, towards 0.12 eV/Å. Atoms tagged 0 stayed where the potentials put them, and those tagged 2 moved as one body. The undoped stacks' and crystalline oxides' values were calculated beforehand in the DFT code, with the same PAW files. A threshold shift is the vacuum step of a blank, which is the same stack with a layer of HfO₂, less this stack's.", "check_against_measurements": "This method missed its check: for six elements, differences between mean shifts were 0.32 V off, where 0.25 was allowed and predicting no change gives 0.44. That supports a large change's direction, and not its size. The other quantities are unchecked. No measured shift was compared for In. Measured with Sc alone, in other stacks: −0.05 V for a whole film of its oxide, with fixed charge taken out (Adachi et al., ECS Transactions 11(4), 157, 2007).", "limits": "There is no silicon channel, gate metal or fixed charge, and the layer was put at the interface by hand. The potentials have no explicit long-range electrostatics. PET-MAD's energies favour large dipoles more than r²SCAN's do, so it probably exaggerates differences between layers. The slab's free faces can set its gap. The melt's height is fixed by an assumed volume for each oxide, which the added thickness mostly repeats.", "note": "This is one small glass. Its step scatters from glass to glass by 0.6 to 1.2 V, depending on the layer, so only the mean of many is a prediction. A state's shares are as the DFT code divides it among the atoms, and another division would give other shares.", "zero_of_the_shifts": "The blank only adds HfO₂ to HfO₂, which should shift nothing, yet its vacuum step lies 0.26 ± 0.05 V from that of the stack with no layer, for an unknown cause. So the zero of these shifts is unsure by about that much, and those from the blank were mostly more negative than the measured ones. This layer's mean shift is negative from the blank and positive from the stack with no layer, so the calculation doesn't show which way it moves a threshold.", "threshold_shift_of_all_cells_V": {"mean": -0.08, "standard_error": 0.066, "cells": 127, "mean_from_the_stack_with_no_layer": 0.192}, "r2SCAN": {"vacuum_step_hafnia_less_silica_eV": -1.731, "slab_gap_eV": 3.938, "highest_filled_state_shares": {"O": 0.95, "Si": 0.0, "Hf": 0.05, "In": 0.0, "Sc": 0.0}, "lowest_empty_state_shares": {"O": 0.57, "Si": 0.04, "Hf": 0.1, "In": 0.26, "Sc": 0.03}, "threshold_shift_V": 0.983, "largest_force_left_eV_per_angstrom": 0.276, "dopants": {"In": {"effective_coordination_number": 4.79, "oxygen_bond_angstrom": 2.115, "share_of_its_oxygens_on_Si": 0.47, "share_of_its_oxygens_on_Hf": 0.58}, "Sc": {"effective_coordination_number": 4.34, "oxygen_bond_angstrom": 2.058, "share_of_its_oxygens_on_Si": 0.65, "share_of_its_oxygens_on_Hf": 0.53}}, "Si_O_Si_bridges": 40, "oxygens_on_one_Si": 16, "O_O_bonds": 0}, "structure_from_the_learned_potentials": {"cell_angstrom": [10.5, 10.5, 29.0], "elements": "O Si Si O Si Si O O O O O O O O Si Si O Si O O Si O Si O O O O O O O O O Si Si Si Si O Si O O O O O O O O O Si Si Si O O Si O Si Si Si O O Si O Si O O O O O O O O Si O O O O Hf O Hf Hf O O Hf O O Hf O O O O O O O O O Hf O O O O Hf Hf O Hf Hf Hf O O Hf O Hf O O Hf Hf Hf O Hf O Hf Hf O Hf O O O O O O O O O O O O Hf O O Hf O O Hf Hf O O O O O O O In Sc O O Sc In O O O In Sc Sc O O In", "tags": "00111101010010011110101010000111100000111001111110000100010111100000100121211221211121122222111212121221122221222221121211111112212111122221121211111111111111111111", "positions_angstrom": [[3.792, 8.636, 7.769], [7.759, 6.128, 6.036], [9.86, 0.994, 9.481], [5.319, 9.838, 12.355], [10.499, 8.701, 9.018], [1.656, 10.098, 10.965], [2.529, 9.743, 5.84], [4.074, 5.249, 9.965], [0.84, 8.974, 7.644], [9.694, 7.304, 9.151], [9.82, 1.981, 8.172], [0.315, 0.647, 6.152], [1.041, 8.766, 10.258], [5.934, 2.507, 5.746], [5.158, 8.145, 8.511], [5.569, 9.662, 13.93], [10.039, 4.402, 14.269], [3.148, 1.256, 9.201], [6.418, 2.952, 9.837], [5.305, 6.587, 8.128], [9.11, 2.363, 11.958], [7.894, 6.068, 7.647], [4.783, 5.286, 11.414], [7.062, 10.428, 5.7], [6.42, 5.263, 11.149], [6.581, 5.103, 5.588], [7.075, 1.338, 7.898], [5.059, 8.904, 5.463], [7.426, 7.683, 5.627], [5.15, 8.464, 10.067], [1.696, 9.944, 12.533], [9.303, 1.535, 13.289], [7.374, 4.036, 10.558], [0.003, 4.905, 6.175], [1.467, 10.311, 6.925], [2.9, 5.617, 5.969], [6.392, 8.9, 7.768], [5.436, 4.038, 6.054], [10.396, 3.438, 11.83], [8.366, 3.065, 16.055], [6.398, 0.278, 10.221], [0.161, 3.307, 6.022], [8.515, 2.015, 5.849], [4.0, 4.171, 12.288], [0.683, 0.862, 10.461], [8.83, 1.629, 10.547], [2.795, 2.635, 9.952], [10.313, 4.904, 12.713], [6.109, 1.473, 9.165], [7.073, 1.446, 6.28], [10.377, 5.223, 7.774], [4.625, 1.343, 8.478], [3.629, 8.592, 6.133], [8.559, 4.806, 9.739], [6.535, 8.962, 6.129], [9.963, 1.967, 6.552], [4.356, 5.309, 8.393], [2.804, 4.622, 14.982], [9.2, 5.596, 5.454], [2.488, 3.011, 15.183], [3.088, 0.038, 10.308], [6.12, 9.378, 11.019], [9.468, 9.97, 9.087], [1.372, 5.433, 5.501], [4.016, 4.548, 5.382], [2.956, 5.472, 7.595], [5.168, 4.098, 7.669], [2.117, 0.875, 7.999], [2.356, 7.628, 17.9], [3.246, 7.139, 5.562], [9.157, 5.873, 8.627], [6.328, 0.344, 14.713], [4.296, 7.638, 23.618], [9.868, 1.883, 18.312], [0.799, 10.452, 23.573], [6.015, 0.255, 19.396], [3.644, 10.157, 17.521], [0.798, 3.832, 22.083], [4.299, 9.084, 22.096], [6.121, 4.205, 17.82], [6.05, 5.247, 21.601], [6.291, 6.859, 15.622], [6.188, 9.362, 17.819], [0.875, 9.521, 15.948], [4.297, 3.831, 22.085], [4.401, 6.894, 16.363], [2.578, 4.505, 17.656], [6.05, 10.497, 21.611], [0.797, 5.198, 23.558], [7.796, 10.451, 23.572], [7.8, 5.199, 23.558], [2.548, 5.246, 21.602], [9.842, 7.258, 18.785], [0.822, 9.763, 19.376], [4.289, 8.32, 18.049], [7.795, 2.394, 23.614], [0.566, 4.164, 19.901], [7.795, 7.638, 23.616], [4.333, 9.203, 19.917], [6.047, 6.494, 23.188], [0.475, 8.461, 17.537], [4.296, 2.392, 23.616], [0.798, 9.086, 22.098], [0.872, 3.295, 18.121], [7.755, 2.885, 17.981], [2.548, 2.717, 21.801], [9.548, 7.971, 21.806], [7.798, 9.085, 22.097], [9.546, 10.498, 21.616], [6.133, 5.305, 19.524], [6.047, 7.971, 21.805], [2.547, 10.498, 21.614], [9.547, 6.492, 23.188], [9.546, 1.25, 23.197], [2.547, 6.493, 23.188], [7.769, 9.408, 20.009], [9.487, 5.48, 19.569], [0.798, 2.394, 23.613], [9.42, 0.226, 19.389], [6.047, 1.246, 23.195], [5.759, 7.012, 18.587], [2.396, 6.132, 16.417], [9.464, 4.524, 17.755], [7.92, 6.942, 16.728], [3.716, 2.423, 16.104], [7.847, 4.037, 19.824], [2.372, 7.205, 14.578], [9.547, 2.719, 21.802], [4.302, 10.45, 23.57], [4.663, 6.577, 12.379], [4.299, 5.197, 23.558], [9.15, 9.518, 17.821], [6.371, 8.213, 14.187], [2.31, 2.08, 18.613], [7.757, 8.018, 18.508], [9.548, 5.246, 21.6], [6.046, 2.718, 21.802], [7.796, 3.833, 22.083], [2.548, 7.972, 21.806], [4.461, 4.168, 19.888], [4.198, 2.989, 18.295], [2.548, 1.248, 23.196], [5.926, 1.705, 17.69], [0.798, 7.638, 23.617], [7.878, 3.422, 11.974], [1.381, 5.24, 12.4], [0.39, 6.541, 16.396], [9.228, 6.031, 12.366], [7.764, 6.554, 19.907], [2.721, 0.234, 19.463], [9.141, 5.386, 15.896], [4.112, 9.661, 14.709], [1.058, 2.827, 16.027], [7.367, 6.755, 12.564], [2.203, 3.111, 11.814], [2.168, 2.34, 13.747], [7.689, 1.376, 19.436], [4.465, 1.477, 19.711], [4.905, 0.659, 16.146], [9.811, 2.422, 14.957], [3.004, 5.85, 13.358], [7.321, 8.4, 11.486], [7.282, 5.682, 14.478], [2.098, 9.254, 14.37]]}, "structure_after_r2SCAN": {"cell_angstrom": [10.5, 10.5, 29.0], "elements": "O Si Si O Si Si O O O O O O O O Si Si O Si O O Si O Si O O O O O O O O O Si Si Si Si O Si O O O O O O O O O Si Si Si O O Si O Si Si Si O O Si O Si O O O O O O O O Si O O O O Hf O Hf Hf O O Hf O O Hf O O O O O O O O O Hf O O O O Hf Hf O Hf Hf Hf O O Hf O Hf O O Hf Hf Hf O Hf O Hf Hf O Hf O O O O O O O O O O O O Hf O O Hf O O Hf Hf O O O O O O O In Sc O O Sc In O O O In Sc Sc O O In", "tags": "00111101010010011110101010000111100000111001111110000100010111100000100121211221211121122222111212121221122221222221121211111112212111122221121211111111111111111111", "positions_angstrom": [[3.792, 8.636, 7.769], [7.759, 6.128, 6.036], [9.832, 1.01, 9.473], [5.138, 9.799, 12.415], [10.494, 8.717, 9.023], [1.653, 10.2, 10.91], [2.529, 9.743, 5.84], [4.078, 5.274, 9.964], [0.84, 8.974, 7.644], [9.701, 7.311, 9.145], [9.82, 1.981, 8.172], [0.315, 0.647, 6.152], [1.025, 8.832, 10.278], [5.934, 2.507, 5.746], [5.158, 8.145, 8.511], [5.58, 9.75, 13.982], [10.122, 4.697, 14.158], [3.151, 1.288, 9.178], [6.419, 2.974, 9.832], [5.305, 6.587, 8.128], [9.155, 2.458, 11.932], [7.894, 6.068, 7.647], [4.821, 5.36, 11.395], [7.062, 10.428, 5.7], [6.44, 5.288, 11.136], [6.581, 5.103, 5.588], [7.075, 1.338, 7.898], [5.059, 8.904, 5.463], [7.426, 7.683, 5.627], [5.125, 8.485, 10.064], [1.685, 10.202, 12.48], [9.454, 1.678, 13.263], [7.378, 4.058, 10.554], [0.003, 4.905, 6.175], [1.467, 10.311, 6.925], [2.9, 5.617, 5.969], [6.392, 8.9, 7.768], [5.436, 4.038, 6.054], [10.378, 3.604, 11.743], [8.426, 3.044, 15.92], [6.319, 0.334, 10.283], [0.161, 3.307, 6.022], [8.515, 2.015, 5.849], [3.947, 4.357, 12.306], [0.694, 0.937, 10.374], [8.837, 1.667, 10.556], [2.82, 2.682, 9.91], [10.275, 5.112, 12.564], [6.1, 1.492, 9.169], [7.073, 1.446, 6.28], [10.377, 5.223, 7.774], [4.625, 1.343, 8.478], [3.629, 8.592, 6.133], [8.569, 4.799, 9.726], [6.535, 8.962, 6.129], [9.963, 1.967, 6.552], [4.356, 5.309, 8.393], [2.699, 5.145, 14.759], [9.2, 5.596, 5.454], [2.51, 3.52, 15.003], [3.103, 0.073, 10.273], [6.003, 9.436, 11.071], [9.451, 9.979, 9.093], [1.372, 5.433, 5.501], [4.016, 4.548, 5.382], [2.956, 5.472, 7.595], [5.168, 4.098, 7.669], [2.117, 0.875, 7.999], [2.462, 8.403, 17.556], [3.246, 7.139, 5.562], [9.157, 5.873, 8.627], [6.384, 0.592, 14.433], [4.34, 8.4, 23.3], [9.94, 2.598, 18.213], [0.843, 11.214, 23.256], [6.03, 0.988, 19.117], [3.776, 11.029, 17.299], [0.842, 4.594, 21.766], [4.343, 9.846, 21.778], [6.503, 5.214, 17.295], [6.094, 6.009, 21.284], [6.372, 6.897, 15.852], [6.289, 10.196, 17.482], [0.956, 10.303, 15.78], [4.342, 4.593, 21.768], [4.388, 7.338, 16.176], [2.604, 5.112, 17.419], [6.094, 11.259, 21.294], [0.841, 5.959, 23.24], [7.84, 11.213, 23.255], [7.844, 5.96, 23.241], [2.592, 6.008, 21.285], [9.919, 7.972, 18.556], [0.85, 10.396, 19.213], [4.38, 9.122, 17.532], [7.84, 3.156, 23.296], [0.61, 4.971, 19.61], [7.84, 8.4, 23.299], [4.413, 9.846, 19.536], [6.091, 7.255, 22.87], [0.547, 9.131, 17.299], [4.34, 3.154, 23.299], [0.842, 9.847, 21.781], [0.88, 3.978, 17.898], [7.864, 3.534, 17.69], [2.593, 3.479, 21.483], [9.592, 8.733, 21.489], [7.842, 9.846, 21.779], [9.591, 11.259, 21.299], [6.221, 6.078, 19.169], [6.091, 8.732, 21.488], [2.591, 11.26, 21.296], [9.591, 7.254, 22.871], [9.59, 2.012, 22.88], [2.592, 7.255, 22.87], [7.803, 10.129, 19.702], [9.496, 6.191, 19.25], [0.842, 3.156, 23.295], [9.464, 0.91, 19.146], [6.091, 2.008, 22.877], [5.905, 7.768, 18.057], [2.472, 6.734, 16.174], [9.509, 5.142, 17.398], [8.142, 7.596, 16.483], [3.825, 3.044, 15.87], [7.858, 4.795, 19.538], [2.402, 7.693, 14.307], [9.591, 3.48, 21.485], [4.346, 11.212, 23.252], [4.773, 6.714, 12.285], [4.343, 5.959, 23.241], [9.25, 10.244, 17.536], [6.292, 8.306, 14.311], [2.269, 2.749, 18.508], [7.844, 8.792, 18.147], [9.593, 6.008, 21.283], [6.09, 3.48, 21.484], [7.84, 4.595, 21.766], [2.592, 8.734, 21.488], [4.598, 4.892, 19.475], [4.092, 3.574, 18.066], [2.592, 2.01, 22.878], [5.928, 2.566, 17.467], [0.842, 8.4, 23.3], [7.876, 3.457, 11.977], [1.32, 5.507, 12.166], [0.476, 7.272, 16.168], [9.124, 6.179, 12.247], [7.789, 7.324, 19.573], [2.755, 0.844, 19.174], [9.359, 6.107, 15.58], [4.225, 9.898, 14.972], [1.152, 3.309, 15.922], [7.252, 6.896, 12.608], [2.168, 3.361, 11.695], [2.144, 2.687, 13.666], [7.722, 2.075, 19.152], [4.472, 2.165, 19.51], [5.174, 1.355, 15.873], [9.976, 2.659, 14.869], [2.915, 6.287, 13.085], [7.256, 8.544, 11.555], [7.459, 5.95, 14.522], [2.224, 9.773, 14.326]]}, "run_times": ["melt and quench of 2 cells with the learned potential PET-MAD, 64 runs (164 atoms): 2,557 to 7,213 s each on 4 vCPUs (AMD EPYC, Intel Xeon).", "r²SCAN relaxation, 128 runs (164 atoms): 101 to 719 s each on 16 vCPUs (AMD EPYC, Intel Xeon).", "HSE06 single point, 4 runs (164 atoms): 594 to 761 s each on 16 vCPUs (AMD EPYC, Intel Xeon)."]}